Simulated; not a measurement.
{"formula": "Sc6Fe2Pd", "space_group": "Immm", "property": "relaxed structure and formation energy", "method": {"name": "r²SCAN", "program": "dft", "known_error": "On magnetic metals in our tests, it missed measured formation enthalpies by 0.08 eV per atom and volumes by 2% on average. Its competing phases and elements may have used any of our builds. Put on one zero, their energies agreed within 0.13 meV per atom in nine of ten, but about one magnetic run in fifty ended in another state."}, "notes": ["A learned potential took the relaxation's first steps, and DFT finished it. No distortion of lower symmetry was looked for, except any that an order of spins or orbitals brings, so the crystal may be unstable against one.", "The hull is built from a list of measured and predicted phases of these elements, in the same method. Most of those were relaxed by a learned potential and then loosely by DFT, which in a few left the potential's cell as it was.", "In our tests the cohesive energies of 22 transition metals missed by 0.4 eV per atom on average, and a compound carries its elements' errors in proportion.", "The states at the Fermi level are averaged over about 0.1 eV.", "A label such as Sc1 counts that element's sites, in the structure's order.", "Our list of phases has no other structure of this formula, so none was compared.", "r²SCAN puts the magnetic metals Cr, Fe and Co too low in energy beside many of their compounds, so one that has been made can seem unstable, most of all where that element is among its competing phases. In our tests, the formation energies of CoSb, Co₂P, Zr₂Co, HfCo₂, FeGe, FeSi and Cr₃Si lay about 0.1 to 0.2 eV per atom above measured ones, but those of Pt's alloys with Cr or Fe (CrPt₃, FePt, FePt₃ and Fe₃Pt) lay about as far below.", "r²SCAN can give a metal moments that are too large, or that the real one lacks, and can choose the wrong order."], "structure": {"cell": {"a": 9.066, "b": 8.598, "c": 9.121}, "sites": [["Sc", "8l", 0, 0.3055, 0.251], ["Sc", "8m", 0.2012, 0, 0.1823], ["Sc", "8n", 0.2664, 0.3173, 0], ["Fe", "4g", 0, 0.1324, 0], ["Fe", "4i", 0, 0, 0.3842], ["Pd", "2b", 0, 0.5, 0.5], ["Pd", "2d", 0.5, 0, 0.5]], "relaxed_in": "r²SCAN", "before_relaxation": {"source": "a calculated one from the Alexandria database", "space_group": "Immm", "cell": {"a": 8.734, "b": 8.752, "c": 9.095}, "sites": [["Sc", "8l", 0, 0.3025, 0.2464], ["Sc", "8m", 0.1885, 0, 0.1717], ["Sc", "8n", 0.2732, 0.3186, 0], ["Fe", "4g", 0, 0.1633, 0], ["Fe", "4i", 0, 0, 0.3844], ["Pd", "2b", 0, 0.5, 0.5], ["Pd", "2d", 0.5, 0, 0.5]]}}, "values": {"formation_energy_eV_per_atom": -0.191, "energy_above_hull_meV_per_atom": 84, "cohesive_energy_eV_per_atom": 4.37, "band_gap_eV": 0.0, "states_at_fermi_level_per_eV_per_atom": 0.92, "unenhanced_sommerfeld_coefficient_mJ_per_K2_per_mol_of_atoms": 2.17, "density_g_per_cm3": 4.56, "volume_Å3_per_atom": 19.75, "magnetic_order": "antiferromagnetic", "kind_of_order_is_decided_in_this_method": true, "net_moment_μB_per_formula_unit": 0.0, "dimensions_of_bonding": 3, "is_polar": false, "nearest_neighbours_Å": {"Fe–Fe": 2.11, "Sc–Fe": 2.59, "Sc–Pd": 2.82}, "neighbours": {"Sc1": "2 Fe at 2.73 and 2.89 Å, 2 Pd at 2.82 and 2.84 Å and 9 Sc at 3.24 to 3.34 Å", "Sc2": "3 Fe (1 at 2.59 and 2 at 2.72 Å), 1 Pd at 3.18 Å and 9 Sc at 3.24 to 3.33 Å", "Sc3": "3 Fe (2 at 2.84 and 1 at 2.89 Å), 2 Pd at 2.88 and 3.45 Å and 9 Sc at 3.14 to 3.33 Å", "Fe1": "1 Fe at 2.28 Å, 8 Sc (4 at 2.72, 2 at 2.73 and 2 at 2.89 Å) and 1 Pd at 3.16 Å", "Fe2": "1 Fe at 2.11 Å and 8 Sc (2 at 2.59, 4 at 2.84 and 2 at 2.89 Å)", "Pd1": "12 Sc (4 at 2.82, 4 at 3.18 and 4 at 3.45 Å) [distorted icosahedron]", "Pd2": "8 Sc (4 at 2.84 and 4 at 2.88 Å) and 2 Fe at 3.16 Å"}, "lowest_mixture_of_other_formulas": [{"formula": "ScFe2", "space_group": "Fd-3m", "share_of_atoms": 0.333, "formation_energy_eV_per_atom": -0.164, "structure_is_from": "the Materials Project"}, {"formula": "Sc2Pd", "space_group": "Fd-3m", "share_of_atoms": 0.333, "formation_energy_eV_per_atom": -0.662, "structure_is_from": "the Materials Project"}, {"formula": "Sc", "share_of_atoms": 0.333}], "energy_above_that_mixture_meV_per_atom": 84}, "notes_on_the_results": {"notes": ["The formation energy is relative to hcp Sc (ferromagnetic in r²SCAN, unlike the real metal; the moments lower that metal by about 40 meV per Sc atom), ferromagnetic bcc Fe and fcc Pd (ferromagnetic in r²SCAN, unlike the real metal; the moments lower that metal by about 10 meV per Pd atom).", "Against the structure on which the magnetic orders were first compared, the lowest one's relaxation shifts atoms by up to 0.05 Å."]}, "run_times": {"relaxation_and_ground_state": ["The learned potential PET-OMat, first guess at the structure, which DFT may not use (18 atoms): 10 s on 4 vCPUs (AMD EPYC).", "r²SCAN single point, 2 runs (18 atoms): 15 s (5×5×5 k-mesh, light settings) and 21 s (3×3×3 k-mesh, spin-polarised) on 4 vCPUs (AMD EPYC).", "r²SCAN single point, 29 runs (spin-polarised): from 12 s (18 atoms, 5×5×5 k-mesh, light settings) to 2.8 min (36 atoms, 96 k-points, light settings) on 16 vCPUs, summing to 25 min.", "r²SCAN relaxation, 3 runs: from 27 s (18 atoms, 96 k-points, 7 steps) to 53 s (36 atoms, 54 k-points, spin-polarised, 6 steps) on 16 vCPUs (AMD EPYC), summing to 2.2 min.", "r²SCAN single point, 2 runs (18 atoms, spin-polarised, light settings): 45 s (108 k-points) and 46 s (128 k-points) on 16 vCPUs (AMD EPYC).", "r²SCAN single point with band energies (36 atoms, 128 k-points, bands at 93 k-points, spin-polarised): 2.6 min on 16 vCPUs (AMD EPYC).", "Together these used 8.3 vCPU-hours."]}}